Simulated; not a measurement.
{"formula": "La4Mg3Ge", "space_group": "P4/mmm", "property": "relaxed structure and formation energy", "method": {"name": "r²SCAN", "program": "dft", "known_error": "On alloys and other crystals with few anions or none in our tests, it missed measured formation enthalpies by 0.05 eV per atom and volumes by 1.5% on average. Its competing phases and elements may have used any of our builds. Put on one zero, their energies agreed within 0.13 meV per atom in nine of ten, but about one magnetic run in fifty ended in another state."}, "notes": ["A learned potential took the relaxation's first steps, and DFT finished it. No distortion of lower symmetry was looked for, except any that an order of spins or orbitals brings, so the crystal may be unstable against one.", "The hull is built from a list of measured and predicted phases of these elements, in the same method. Most of those were relaxed by a learned potential and then loosely by DFT, which in a few left the potential's cell as it was.", "The states at the Fermi level are averaged over about 0.1 eV.", "A label such as La1 counts that element's sites, in the structure's order.", "The formation energy is relative to double hcp La, hcp Mg and diamond Ge.", "Our list of phases has no other structure of this formula, so none was compared."], "values": {"formation_energy_eV_per_atom": -0.31, "energy_above_hull_meV_per_atom": 66, "cohesive_energy_eV_per_atom": 3.4, "band_gap_eV": 0.0, "states_at_fermi_level_per_eV_per_atom": 0.91, "unenhanced_sommerfeld_coefficient_mJ_per_K2_per_mol_of_atoms": 2.14, "density_g_per_cm3": 4.83, "volume_Å3_per_atom": 30.15, "magnetic_order": "none", "dimensions_of_bonding": 3, "is_polar": false, "nearest_neighbours_Å": {"La–La": 3.06, "La–Ge": 3.21, "La–Mg": 3.42}, "neighbours": {"La1": "8 Mg (4 at 3.42 and 4 at 3.46 Å) and 6 La (1 at 3.98, 4 at 3.99 and 1 at 4.04 Å)", "La2": "6 La (1 at 3.06, 4 at 3.99 and 1 at 4.04 Å), 4 Ge at 3.21 Å and 4 Mg at 3.53 Å", "Mg1": "8 La at 3.46 Å", "Mg2": "8 La (4 at 3.42 and 4 at 3.53 Å)", "Ge": "8 La at 3.21 Å"}, "shortest_distances_of_other_pairs_Å": {"Mg–Ge": 3.64, "Mg–Mg": 3.92, "Ge–Ge": 3.99}, "lowest_mixture_of_other_formulas": [{"formula": "LaMg", "space_group": "Pm-3m", "share_of_atoms": 0.583, "formation_energy_eV_per_atom": -0.125, "structure_is_from": "the Materials Project"}, {"formula": "La4Ge3", "space_group": "I-43d", "share_of_atoms": 0.292, "formation_energy_eV_per_atom": -0.974, "structure_is_by_analogy": true}, {"formula": "LaMg2", "space_group": "Fd-3m", "share_of_atoms": 0.125, "formation_energy_eV_per_atom": -0.15, "structure_is_from": "the Materials Project"}], "energy_above_that_mixture_meV_per_atom": 66}, "structure": {"cell": {"a": 3.994, "c": 15.121}, "sites": [["La", "2g", 0, 0, 0.1317], ["La", "2g", 0, 0, 0.3987], ["Mg", "1c", 0.5, 0.5, 0], ["Mg", "2h", 0.5, 0.5, 0.2592], ["Ge", "1d", 0.5, 0.5, 0.5]], "relaxed_in": "r²SCAN", "before_relaxation": {"source": "a calculated one from the Alexandria database", "space_group": "P4/mmm", "cell": {"a": 3.982, "c": 15.083}, "sites": [["La", "2g", 0, 0, 0.1317], ["La", "2g", 0, 0, 0.398], ["Mg", "1c", 0.5, 0.5, 0], ["Mg", "2h", 0.5, 0.5, 0.259], ["Ge", "1d", 0.5, 0.5, 0.5]]}}, "notes_on_the_results": {"notes": ["No lower state came from starting with parallel or opposed spins."]}, "run_times": {"relaxation_and_ground_state": ["The learned potential PET-MAD, first guess at the structure, which DFT may not use (8 atoms): 14 s on 4 vCPUs (AMD EPYC).", "r²SCAN single point, 11 runs (8 atoms): from 5 s (243 k-points, light settings) to 70 s (243 k-points, spin-polarised, light settings) on 4 vCPUs, summing to 3.2 min.", "r²SCAN single point, 8 runs (16 atoms, spin-polarised, light settings): from 6 s (100 k-points) to 43 s (98 k-points) on 16 vCPUs, summing to 2.5 min.", "r²SCAN relaxation (8 atoms, 196 k-points, 5 steps): 13 s on 4 vCPUs (AMD EPYC).", "r²SCAN single point with band energies (8 atoms, 196 k-points, bands at 111 k-points): 5 s on 16 vCPUs (AMD EPYC).", "Together these used 56 vCPU-minutes."]}}